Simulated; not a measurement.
{"formula": "Rb3NpF8", "space_group": "I4/mmm", "property": "relaxed structure and formation energy", "method": {"name": "r²SCAN", "program": "dft", "known_error": "On compounds of Pa to Cm in our tests, with or without rVV10, it missed over 50 measured formation enthalpies by 0.07 to 0.08 eV per atom and 147 volumes by 2.2% on average."}, "notes": ["A learned potential took the relaxation's first steps, and DFT finished it. No distortion of lower symmetry was looked for, except any that an order of spins or orbitals brings, so the crystal may be unstable against one.", "The values with spin–orbit coupling rest on a further run, with no atom moved and the spins started along c. All the others leave it out. With Pa to Cm we haven't tested the coupling's effect on the formation energy against measurement, and it can differ much between functionals and between programs.", "The hull is built from a list of measured and predicted phases of these elements, in the same method. Most of those were relaxed by a learned potential and then loosely by DFT, which in a few left the potential's cell as it was.", "In our tests the cohesive energies of Th to Cm missed by up to 1 eV per atom.", "A label such as Rb1 counts that element's sites, in the structure's order.", "The formation energy is relative to bcc Rb, α-Np and F₂ molecules.", "Our list of phases has no other structure of this formula, so none was compared.", "A partly filled 5f shell has several states in r²SCAN, and a calculation can end in one that is up to 0.1 eV per atom above the lowest, with another gap and another ranking of the magnetic orders.", "The moments on neptunium are the spins alone, without the orbital moment, which opposes the spin and is usually as large or larger. The real moments on neptunium, and their order, may be quite different, or they may vanish.", "Neptunium has no stable isotope, so this crystal is radioactive.", "r²SCAN can choose the wrong magnetic order, or give one to a crystal that really has none."], "caution": "Some of these results are doubtful; see the notes after them.", "structure": {"cell": {"a": 6.165, "c": 12.073}, "sites": [["Rb", "2a", 0, 0, 0], ["Rb", "4d", 0, 0.5, 0.25], ["Np", "2b", 0, 0, 0.5], ["F", "16m", 0.2057, 0.2057, 0.3957]], "relaxed_in": "r²SCAN", "before_relaxation": {"source": "a calculated one from the Alexandria database", "space_group": "I4/mmm", "cell": {"a": 6.239, "c": 12.27}, "sites": [["Rb", "2a", 0, 0, 0], ["Rb", "4d", 0, 0.5, 0.25], ["Np", "2b", 0, 0, 0.5], ["F", "16m", 0.2044, 0.2044, 0.3959]]}}, "values": {"formation_energy_eV_per_atom": -3.388, "energy_above_hull_meV_per_atom": 0, "cohesive_energy_eV_per_atom": 4.52, "band_gap_eV": 0.9, "gap_is_direct": true, "least_direct_gap_eV": 0.9, "density_g_per_cm3": 4.67, "volume_Å3_per_atom": 19.12, "magnetic_order": "ferromagnetic", "kind_of_order_is_decided_in_this_method": false, "net_moment_μB_per_formula_unit": 2.0, "formation_energy_with_spin_orbit_eV_per_atom": -3.403, "band_gap_with_spin_orbit_eV": 0.86, "dimensions_of_bonding": 3, "is_polar": false, "nearest_neighbours_Å": {"Np–F": 2.19, "Rb–F": 2.83}, "neighbours": {"Rb1": "8 F at 2.86 Å [distorted RbF₈ cube]", "Rb2": "8 F at 2.83 Å [distorted RbF₈ cube]", "Np": "8 F at 2.19 Å [NpF₈ cube]", "F": "1 Np at 2.19 Å and 3 Rb (2 at 2.83 and 1 at 2.86 Å)"}, "lowest_mixture_of_other_formulas": [{"formula": "Rb2NpF7", "space_group": "C2/c", "share_of_atoms": 0.833, "formation_energy_eV_per_atom": -3.465, "structure_is_by_analogy": true}, {"formula": "RbF", "space_group": "Fm-3m", "share_of_atoms": 0.167, "formation_energy_eV_per_atom": -2.87, "structure_is_from": "the Materials Project"}], "energy_above_that_mixture_meV_per_atom": -22}, "notes_on_the_results": {"notes": ["The lowest orders that were compared lie within 1 meV per magnetic atom of each other, so in this method the crystal would order only below about 10 K, if at all, unless other pairs of spins couple more strongly.", "The relaxed crystal is itself among the listed phases, one from Alexandria.", "The magnetic order is undecided, since the lowest states are too close to rank with confidence.", "The band gap is direct, at Γ. Both edges of the gap belong to the majority spin. The valence bands are as high at the zone-boundary point k = (0.5, 0.5, 0), to within 0.01 eV. r²SCAN puts the filled 5f levels of neptunium too high and the empty ones too low, so the real gap may be much wider than r²SCAN's, as it was by 1.5 to 2 eV in our tests of three dioxides. Here k is in the reciprocal axes of the conventional cell."]}, "run_times": {"relaxation_and_ground_state": ["The learned potential PET-OMat, first guess at the structure, which DFT may not use (12 atoms): 14 s on 4 vCPUs (AMD EPYC).", "r²SCAN single point, 9 runs: from 18 s (12 atoms, 75 k-points, light settings) to 71 s (24 atoms, 32 k-points, spin-polarised, light settings) on 4 vCPUs (Intel Xeon), summing to 5.1 min.", "r²SCAN single point, 6 runs (spin-polarised): from 8 s to 50 s (both of those: 24 atoms, 32 k-points, light settings) on 16 vCPUs, summing to 2.9 min.", "r²SCAN relaxation (12 atoms, 75 k-points, spin-polarised, 7 steps): 31 s on 16 vCPUs (AMD EPYC).", "r²SCAN single point with band energies (12 atoms, 200 k-points, bands at 71 k-points, spin-polarised): 36 s on 16 vCPUs (Intel Xeon).", "r²SCAN single point with band energies, 2 runs (12 atoms, spin-polarised): 35 s (75 k-points, bands at 14 k-points) and 49 s (200 k-points, bands at 7 k-points) on 4 vCPUs (Intel Xeon).", "r²SCAN+SOC single point with band energies (12 atoms, 75 k-points, bands at 14 k-points): 45 s on 16 vCPUs (Intel Xeon).", "Together these used 1.7 vCPU-hours."]}}